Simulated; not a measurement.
{"formula": "Y2Cr2Co15", "space_group": "R-3m", "property": "relaxed structure and formation energy", "method": {"name": "r²SCAN", "program": "dft", "known_error": "On magnetic metals in our tests, it missed measured formation enthalpies by 0.08 eV per atom and volumes by 2% on average. Its competing phases and elements may have used any of our builds. Put on one zero, their energies agreed within 0.13 meV per atom in nine of ten, but about one magnetic run in fifty ended in another state."}, "notes": ["A learned potential took the relaxation's first steps, and DFT finished it. No distortion of lower symmetry was looked for, except any that an order of spins or orbitals brings, so the crystal may be unstable against one.", "The hull is built from a list of measured and predicted phases of these elements, in the same method. Most of those were relaxed by a learned potential and then loosely by DFT, which in a few left the potential's cell as it was.", "In our tests the cohesive energies of 22 transition metals missed by 0.4 eV per atom on average, and a compound carries its elements' errors in proportion.", "The states at the Fermi level are averaged over about 0.1 eV.", "A label such as Co1 counts that element's sites, in the structure's order.", "Our list of phases has no other structure of this formula, so none was compared.", "r²SCAN puts the magnetic metals Cr, Fe and Co too low in energy beside many of their compounds, so one that has been made can seem unstable, most of all where that element is among its competing phases. In our tests, the formation energies of CoSb, Co₂P, Zr₂Co, HfCo₂, FeGe, FeSi and Cr₃Si lay about 0.1 to 0.2 eV per atom above measured ones, but those of Pt's alloys with Cr or Fe (CrPt₃, FePt, FePt₃ and Fe₃Pt) lay about as far below.", "r²SCAN can give a metal moments that are too large, or that the real one lacks, and can choose the wrong order."], "values": {"formation_energy_eV_per_atom": 0.005, "energy_above_hull_meV_per_atom": 72, "cohesive_energy_eV_per_atom": 4.53, "band_gap_eV": 0.0, "states_at_fermi_level_per_eV_per_atom": 0.83, "unenhanced_sommerfeld_coefficient_mJ_per_K2_per_mol_of_atoms": 1.96, "density_g_per_cm3": 8.03, "volume_Å3_per_atom": 12.69, "magnetic_order": "ferrimagnetic", "kind_of_order_is_decided_in_this_method": true, "net_moment_μB_per_formula_unit": 23.19, "dimensions_of_bonding": 3, "is_polar": false, "nearest_neighbours_Å": {"Cr–Cr": 1.91, "Co–Co": 2.39, "Y–Co": 2.91}, "neighbours": {"Y": "18 Co at 2.91 to 3.19 Å and 1 Cr at 3.17 Å", "Cr": "1 Cr at 1.91 Å, 12 Co (3 at 2.62, 3 at 2.65 and 6 at 2.69 Å) and 1 Y at 3.17 Å", "Co1": "8 Co at 2.39 Å, 2 Cr at 2.62 Å and 2 Y at 3.19 Å [icosahedron]", "Co2": "8 Co at 2.39 to 2.53 Å, 2 Cr at 2.69 Å and 2 Y at 2.91 Å", "Co3": "8 Co at 2.39 to 2.53 Å, 1 Cr at 2.65 Å and 3 Y (1 at 3.03, 1 at 3.12 and 1 at 3.14 Å) [icosahedron]"}, "shortest_distances_of_other_pairs_Å": {"Y–Y": 3.85}, "lowest_mixture_of_other_formulas": [{"formula": "YCo11", "space_group": "I4_1/amd", "share_of_atoms": 0.733, "formation_energy_eV_per_atom": -0.06, "structure_is_from": "our own calculations"}, {"formula": "Y3Co8", "space_group": "Im-3m", "share_of_atoms": 0.162, "formation_energy_eV_per_atom": -0.14, "structure_is_by_analogy": true}, {"formula": "Cr", "share_of_atoms": 0.105}], "energy_above_that_mixture_meV_per_atom": 72}, "structure": {"cell": {"a": 8.308, "c": 12.101}, "sites": [["Y", "6c", 0, 0, 0.341], ["Cr", "6c", 0, 0, 0.0788], ["Co", "9d", 0.5, 0, 0.5], ["Co", "18f", 0.3021, 0, 0], ["Co", "18h", 0.1657, 0.8343, 0.1743]], "relaxed_in": "r²SCAN", "before_relaxation": {"source": "a calculated one from the Alexandria database", "space_group": "R-3m", "cell": {"a": 8.311, "c": 12.109}, "sites": [["Y", "6c", 0, 0, 0.3445], ["Cr", "6c", 0, 0, 0.0855], ["Co", "9d", 0.5, 0, 0.5], ["Co", "18f", 0.2949, 0, 0], ["Co", "18h", 0.1649, 0.8351, 0.179]]}}, "notes_on_the_results": {"notes": ["The formation energy is relative to hcp Y (ferromagnetic in r²SCAN, unlike the real metal; the moments lower that metal by about 40 meV per Y atom), antiferromagnetic bcc Cr and ferromagnetic fcc Co (lower in r²SCAN than its usual form)."]}, "run_times": {"relaxation_and_ground_state": ["The learned potential PET-OMat, first guess at the structure, which DFT may not use (19 atoms): 8 s on 4 vCPUs (AMD EPYC).", "r²SCAN single point, 7 runs (19 atoms): from 25 s (175 k-points, light settings) to 80 s (112 k-points, spin-polarised, light settings) on 4 vCPUs (Intel Xeon), summing to 6.4 min.", "r²SCAN single point, 19 runs (spin-polarised): from 10 s (19 atoms, 196 k-points, light settings) to 73 s (19 atoms, 175 k-points, light settings) on 16 vCPUs, summing to 11 min.", "r²SCAN relaxation, 5 runs (spin-polarised): from 49 s (38 atoms, 108 k-points, 9 steps) to 3.4 min (19 atoms, 175 k-points, 9 steps) on 16 vCPUs, summing to 10 min.", "r²SCAN single point, 2 runs (19 atoms, spin-polarised, light settings): 80 s (175 k-points) and 4.4 min (112 k-points) on 16 vCPUs (Intel Xeon).", "r²SCAN single point, with its SCF unconverged (19 atoms, 112 k-points, spin-polarised, light settings): 7.9 min on 4 vCPUs (Intel Xeon).", "r²SCAN single point with band energies (19 atoms, 400 k-points, bands at 110 k-points, spin-polarised): 64 s on 16 vCPUs (Intel Xeon).", "Together these used 8.5 vCPU-hours."]}}